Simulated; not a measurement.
{"formula": "Ag3NbBr2Cl6", "space_group": "C2/m", "property": "Bader charges", "method": {"name": "r²SCAN+rVV10, with Bader's analysis of the density", "program": "our DFT code", "known_error": "In our tests on over 100 crystals, our DFT code's and VASP's mean charges of an element differed by 0.01 e in the median, and by about 0.3 e at most, in perchlorates, where our DFT code's match a calculation with all the electrons."}, "notes": ["Sites are numbered by element in the order of the structure's list, and are given only where an element's atoms differ by 0.05 e or more.", "A Bader charge is not an oxidation state: in a salt it's usually smaller, and in an alloy it also counts how the atoms share the space.", "Our own script averages the atoms' charges, and gives any maximum of the density on a bond between two like atoms of a non-metal or metalloid to those atoms.", "The remaining notes are on the crystal's structure and ground state.", "r²SCAN+rVV10 puts Cu's and Ag's filled d levels too high, so such a compound's gap is typically 1 to 2 eV too narrow, and can close."], "structure": {"cell": {"a": 14.436, "b": 7.297, "c": 5.741, "beta": 94.52}, "sites": [["Ag", "2a", 0, 0, 0], ["Ag", "4f", 0.25, 0.25, 0.5], ["Nb", "2d", 0, 0.5, 0.5], ["Br", "4i", 0.1797, 0, 0.2152], ["Cl", "4i", 0.3759, 0, 0.7452], ["Cl", "8j", 0.0771, 0.2679, 0.7329]], "relaxed_in": "r²SCAN+rVV10", "starting_structure": "a calculated one from the Alexandria database"}, "values": {"mean_charges_e": {"Ag": 0.6, "Nb": 2.37, "Br": -0.44, "Cl": -0.55}, "charges_of_unlike_sites_e": {"Ag1": 0.64, "Ag2": 0.58}, "mean_basin_volumes_Å3": {"Ag": 20.4, "Nb": 11.0, "Br": 34.0, "Cl": 26.8}}, "ground_state": {"method": "r²SCAN+rVV10", "program": "our DFT code", "energy_above_hull_meV_per_atom": 30, "magnetic_order": "none"}, "run_times": {"this_property": ["Our DFT code, r²SCAN+rVV10 single point with Bader charges (12 atoms, 120 k-points): 19 s on 16 vCPUs (Intel Xeon)."]}}